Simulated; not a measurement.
{"material": "amorphous Pb₅₀Te₅₀ oxide", "nominal_atomic_percent": {"O": 60.0, "Pb": 20.0, "Te": 20.0}, "how_its_cells_were_made": "The learned potential PET-MAD-S 1.6 cooled 6 melts of about 100 atoms (starting temperature 3300 to 3900 K) at 73 to 86 K/ps, with its pressure corrected to DFT's, to 45% of their starting temperature, and then to 300 K in a few ps. VASP, in r²SCAN+rVV10 without spin, then relaxed each glass's atoms and volume at 0 K. Springs kept the hot anions from pairing. So fast a quench leaves more disorder than a real glass has, and the composition may really crystallise or unmix.", "cell": "Number 1 of 6. One cell's values scatter about the glass's.", "atoms_in_the_cell": {"O": 60, "Pb": 20, "Te": 20}, "structure": {"method": "A learned potential's quench, last relaxed in r²SCAN+rVV10 by our DFT code.", "cubic_cell_side_angstrom": 12.236, "positions_angstrom": {"O": [[11.91, 9.32, 9.4], [3.96, 5.48, 9.19], [8.94, 0.82, 8.51], [4.24, 9.88, 0.86], [7.71, 5.54, 8.75], [6.36, 8.09, 1.6], [6.34, 9.1, 9.21], [11.53, 0.8, 10.86], [8.2, 9.05, 4.13], [10.86, 5.11, 9.63], [4.53, 10.75, 10.45], [2.71, 9.4, 3.05], [9.8, 10.62, 10.8], [8.78, 8.25, 0.62], [4.43, 3.17, 10.38], [10.45, 4.1, 6.49], [2.11, 7.26, 0.2], [7.32, 1.48, 3.57], [3.16, 2.24, 1.01], [1.73, 11.64, 6.68], [5.98, 2.49, 0.87], [1.86, 12.04, 11.87], [9.42, 10.0, 8.09], [1.91, 7.36, 7.85], [3.03, 3.74, 3.81], [5.89, 3.78, 4.74], [8.75, 5.44, 11.56], [11.28, 1.88, 3.06], [2.03, 4.68, 10.82], [7.84, 2.36, 6.19], [8.69, 4.52, 3.58], [8.1, 8.02, 6.68], [0.13, 7.76, 2.11], [6.7, 7.06, 11.26], [6.19, 9.98, 5.94], [6.52, 0.2, 7.6], [0.67, 4.82, 8.01], [3.5, 0.74, 8.5], [1.78, 1.3, 3.68], [11.61, 6.33, 0.01], [0.61, 3.22, 5.07], [11.46, 4.98, 2.94], [8.66, 3.18, 10.05], [11.17, 6.99, 7.62], [0.97, 1.83, 7.54], [10.03, 6.56, 4.83], [6.78, 0.77, 10.33], [11.17, 11.25, 6.46], [3.03, 9.03, 6.09], [0.69, 10.87, 4.22], [10.09, 10.24, 2.04], [3.24, 5.23, 5.95], [5.25, 9.28, 3.55], [2.53, 9.92, 8.74], [4.53, 4.7, 1.95], [12.12, 11.97, 1.45], [1.69, 1.91, 10.19], [9.35, 0.59, 1.51], [2.39, 6.45, 3.44], [4.2, 8.14, 10.79]], "Pb": [[3.95, 5.91, 11.66], [2.38, 9.6, 11.11], [8.17, 2.69, 1.94], [1.08, 8.31, 4.1], [4.1, 6.78, 7.43], [9.22, 0.61, 11.31], [4.05, 10.66, 4.9], [10.73, 4.34, 11.67], [7.73, 10.03, 2.11], [12.14, 5.36, 5.75], [2.1, 11.75, 2.18], [10.31, 8.6, 6.12], [11.06, 3.03, 8.29], [8.39, 4.75, 6.09], [4.81, 10.9, 8.15], [8.3, 7.91, 9.06], [4.62, 1.15, 11.39], [2.71, 2.83, 5.97], [8.57, 11.71, 6.61], [10.95, 9.05, 0.28]], "Te": [[1.57, 9.17, 7.35], [6.85, 8.37, 5.25], [0.87, 6.25, 1.21], [4.21, 8.52, 2.13], [6.36, 2.02, 5.09], [0.8, 1.34, 11.82], [7.52, 6.85, 0.7], [7.47, 4.62, 10.34], [5.67, 9.31, 10.99], [0.69, 2.8, 3.21], [0.02, 6.29, 9.01], [2.96, 3.85, 9.42], [9.86, 5.9, 3.09], [3.85, 5.42, 4.06], [4.55, 2.8, 2.12], [10.65, 12.04, 2.63], [10.8, 10.79, 9.17], [0.27, 12.17, 5.52], [1.68, 0.47, 8.64], [7.21, 1.6, 8.7]]}}, "density": {"method": "The volume that VASP's r²SCAN+rVV10 gave after the learned potential's quench.", "known_error": "It was 4% from the measured density (root mean square) in 45 oxide glasses and dense films.", "g_per_cm3": 6.94}, "thermal_conductivity": {"method": "Calculated by the harmonic theory of Allen and Feldman, in r²SCAN+rVV10 without spin, by our plane-wave PAW DFT code. That relaxed the cell's atoms again at its volume, to 0.003 eV/Å, and found its force constants by perturbation theory, at 500 eV and Γ. They were interpolated to 4×4×4 wavevectors, with the long-ranged forces of the Born charges. A mode's diffusivity sums its couplings to the others by the heat flux, and we gave that sum's delta function a Gaussian's standard deviation of 0.67 meV, which is four spacings of the lower half of the modes. The modes have Bose–Einstein statistics, and the structure is frozen at every temperature. Anharmonicity, the long free paths of sound waves, any electrons' heat and a film's interfaces are left out.", "known_error": "It usually reads low, and it failed its check on films. For about 55 bulk oxide glasses at room temperature, it gave a median 0.8 of the measured value, and 0.65 to 1.1 for eight in ten. About a quarter of those were measured as diffusivities, which we multiplied by our own heat capacities. For 19 oxide and nitride films the median was 0.8 too, but that range was 0.5 to 1.6, and it predicted the changes between one laboratory's films no better than assuming none. In–Zn and In–Ga–Zn oxides read 0.45 to 0.75, and no oxide of Hf or Zr could be checked. Other temperatures are nearly unchecked, and the cold values can be much lower still, as Si₃N₄'s was at 100 K.", "at_300_k_w_per_m_k": 0.359, "along_x_y_and_z_at_300_k_w_per_m_k": [0.355, 0.333, 0.388], "by_temperature_w_per_m_k": {"100 K": 0.232, "150 K": 0.281, "200 K": 0.316, "250 K": 0.341, "300 K": 0.359, "400 K": 0.381, "500 K": 0.394, "600 K": 0.402}}, "dielectric_response": {"method": "Perturbation theory in r²SCAN+rVV10 by our DFT code, on a shifted 2×2×2 mesh, with the ions' part from the harmonic modes at Γ. One soft mode can dominate that part in a cell.", "known_error": "These weren't themselves checked against measurements. In 356 oxide cells both constants were a median 2% above those of a method in VASP, whose static constant erred by about 25% against measured oxides. That one was 1.6 to 1.8 times too high for five of nine films with much La or Zr, and only 0.4 to 0.6 of the four highest measured constants, those of Nb₂O₅, SrTa₂O₆, LaLuO₃ and a bismuth borate.", "electronic_dielectric_constant": 4.65, "static_dielectric_constant": 20.7, "mean_born_charges_e": {"O": -2.27, "Pb": 3.15, "Te": 3.66}}, "run_times": ["r²SCAN+rVV10 relaxation, perturbation theory with a field and Allen–Feldman sums in our DFT code (100 atoms): 851 s on 16 vCPUs (AMD EPYC)."]}